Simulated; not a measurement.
{"formula": "SnS", "space_group": "Pnma", "property": "sound speeds, the Debye temperature, and rough estimates of the thermal conductivity", "method": {"name": "Christoffel's equation for sound, starting from the crystal as relaxed in OFR2", "program": "VASP 6.6.1", "run_in": "OFR2", "by_quantity": ["Debye temperature, longitudinal speed of sound, transverse speed of sound: OFR2, from the elastic constants"], "in_general": "The elastic constants, from strained cells in the ground state's own method, give the speeds and the Debye temperature. Cahill's model gives the conductivity of a glass, and Slack's formula a rough one for the crystal, with no scattering calculated and the anharmonicity guessed from Poisson's ratio. In our test on 51 measured crystals, with r²SCAN's elastic constants, Slack's was typically off by a factor of 2.6, either way. The ground state's own program gives the stresses. Our own scripts fit the elastic constants to them, and apply the published formulas.", "caveats": ["OFR2 has no long-range dispersion forces, so any speed that rests on contacts between neutral layers, chains or molecules is unsure."]}, "notes": ["OFR2 has no long-range dispersion forces, so any speed that rests on contacts between neutral layers, chains or molecules is unsure."], "values": {"longitudinal_sound_speed_of_a_polycrystal_in_km/s": 3.44, "shear_sound_speed_of_a_polycrystal_in_km/s": 2.02, "Debye_mean_of_the_sound_speeds_in_km/s": 2.2, "highest_sound_speed_in_any_direction_in_km/s": 4.15, "lowest_sound_speed_in_any_direction_in_km/s": 1.4, "acoustic_impedance_of_a_polycrystal_in_MRayl": 17.8, "Debye_temperature_from_the_elastic_constants_in_K": 227, "least_lattice_thermal_conductivity_at_300_K_by_Cahill's_model_in_W/(m_K)": 0.48, "lattice_thermal_conductivity_at_300_K_by_Slack's_formula_in_W/(m_K)": 3.3}, "structure": {"cell": {"a": 11.113, "b": 3.955, "c": 4.389}, "sites": [["Sn", "4c", 0.118, 0.25, 0.1254], ["S", "4c", 0.3512, 0.25, 0.0185]], "relaxed_in": "OFR2", "starting_structure": "a measured one from the Crystallography Open Database"}, "notes_on_the_results": {"notes": ["Sound, from the elastic constants by VASP's OFR2: in a polycrystal 3.44 km/s lengthwise and 2.02 in shear, from a bulk modulus of 33.1 GPa, a shear modulus of 21.2 GPa and a density of 5.19 g/cm³. Its acoustic impedance is 17.8 MRayl.", "The three waves' speeds in km/s are 3.25, 2.22 and 2.18 along a; 4.01, 2.67 and 2.22 along b; 2.67, 2.63 and 2.18 along c. Over all directions they range from 1.40 to 4.15.", "Debye temperature: 227 K, from a mean speed of 2.20 km/s, which is over the single crystal's directions and weights the slowest waves most.", "Cahill's model gives 0.48 W/(m K) at 300 K for the conductivity that its lattice would have as a glass, which is roughly the least that it could have.", "Slack's formula gives 3.3 W/(m K) at 300 K, for 8 atoms in the primitive cell and a Grüneisen parameter of 1.43, which is only guessed from Poisson's ratio, 0.24. No scattering of phonons was calculated."]}, "run_times": {"this_calculation": ["The learned potential PET-OMat, finite-difference Hessian to precondition DFT's relaxation, 7 runs (8 atoms): 10 to 11 s each on 4 vCPUs (Intel Xeon), summing to 76 s.", "VASP, OFR2 relaxation in a fixed cell for the elastic constants, 7 runs (8 atoms, 100 k-points): from 1.9 min (2 steps) to 4.2 min (3 steps) on 16 vCPUs, summing to 23 min.", "Together these used 6.3 vCPU-hours."]}}